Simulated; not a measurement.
{"formula": "LaBiCl6", "space_group": "C2/m", "property": "band gap", "method": {"name": "HSE06, without phonons or spin–orbit coupling, but for the values that name the coupling", "program": "dft", "known_error": "In our tests on 56 compounds of Tl, Pb or Bi, HSE06 without spin–orbit coupling missed the measured gap by 0.5 eV on average, and was usually too wide."}, "notes": ["HSE06's band edges were sought on its k-mesh, at points where the ground state's bands lie at or near their edges, and where its own levels pointed to a narrower gap. So a place that symmetry doesn't fix is usually taken from those bands, and is only rough.", "The change that spin–orbit coupling makes to the gap is from HSE06 made self-consistent with it.", "In our tests on 16 gaps under 4 eV, HSE06 with the coupling was 0.2 eV narrower than measured on average, and it can be 1 eV narrower in an ionic crystal.", "Coordinates of k are in the reciprocal axes of the conventional cell."], "structure": {"cell": {"a": 6.873, "b": 10.916, "c": 6.855, "beta": 105.53}, "sites": [["La", "2a", 0, 0, 0], ["Bi", "2d", 0, 0.5, 0.5], ["Cl", "4i", 0.2425, 0, 0.7364], ["Cl", "8j", 0.2368, 0.3328, 0.7487]], "relaxed_in": "r²SCAN+rVV10", "starting_structure": "a calculated one from the Alexandria database"}, "values": {"band_gap_eV": 4.7, "gap_type": "indirect, but nearly direct", "valence_top_at": "zone-boundary point k = (0, 0, 0.5)", "conduction_bottom_at": "near k = (0.3, 0.81, −0.24)", "least_direct_gap_eV": 4.71, "least_direct_gap_at": "zone-boundary point k = (0, 0, 0.5)", "band_gap_with_spin_orbit_eV": 3.58, "gap_type_with_spin_orbit": "direct, or nearly so", "least_direct_gap_with_spin_orbit_eV": 3.58}, "ground_state": {"method": "r²SCAN+rVV10", "program": "dft", "energy_above_hull_meV_per_atom": 104, "band_gap_eV": 4.14, "band_gap_with_spin_orbit_eV": 3.08, "magnetic_order": "none"}, "run_times": {"this_property": ["HSE06 single point with band energies, 2 runs (8 atoms): 13 s (18 k-points, bands at 1 k-point) and 15 s (3×3×3 k-mesh, bands at 6 k-points) on 16 vCPUs (Intel Xeon).", "HSE06+SOC single point with band energies (8 atoms, 18 k-points, bands at 1 k-point): 59 s on 16 vCPUs (Intel Xeon).", "Together these used 23 vCPU-minutes."]}}